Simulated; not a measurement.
{"formula": "CsNdTe2", "space_group": "R-3m", "property": "band gap", "method": {"name": "HSE06, without phonons or spin–orbit coupling, but for the values that name the coupling", "program": "our DFT code", "known_error": "In our tests on six semiconductors with 4f electrons in the core, HSE06's gap was narrower than the measured one, mostly an edge of absorption, by 0.35 eV on average and by up to 0.6."}, "notes": ["Real 4f levels can lie within the gap, and absorb light below it.", "Coordinates of k are in the reciprocal axes of the conventional cell.", "The remaining notes are on the crystal's structure and ground state.", "Nd is calculated as trivalent, with its 4f electrons held in the core, so their moment and levels are left out. Its PAW file is pslibrary's, regenerated with an added f projector that was set by agreement with VASP.", "The ground state's values with spin–orbit coupling are our DFT code's without it, plus the changes that VASP finds in r²SCAN, since our DFT code can't add it with our PAW files that hold 4f electrons in the core."], "caution": "The crystal's structure or ground state is in some doubt; see the notes after the results.", "values": {"band_gap_eV": 1.88, "gap_type": "indirect", "valence_top_at": "Γ", "conduction_bottom_at": "zone-boundary point k = (0, 0.5, 1)", "least_direct_gap_eV": 2.62, "least_direct_gap_at": "zone-boundary point k = (0, 0.5, 1)", "band_gap_with_spin_orbit_eV": 1.59, "least_direct_gap_with_spin_orbit_eV": 2.38}, "structure": {"cell": {"a": 4.624, "c": 26.644}, "sites": [["Cs", "3a", 0, 0, 0], ["Nd", "3b", 0, 0, 0.5], ["Te", "6c", 0, 0, 0.2324]], "relaxed_in": "r²SCAN+rVV10", "starting_structure": "a measured one from the Crystallography Open Database"}, "ground_state": {"method": "r²SCAN+rVV10", "program": "our DFT code", "energy_above_hull_meV_per_atom": 0, "band_gap_eV": 1.5, "band_gap_with_spin_orbit_eV": 1.21, "magnetic_order_without_4f_moments": "none"}, "notes_on_the_results": {"notes": ["The gap with spin–orbit coupling is HSE06's, less the 0.29 eV that the coupling takes from the gap in VASP's r²SCAN on this structure. That is only an estimate, and may be too wide, since VASP's band edges weren't searched for. The least direct gap with it is estimated in the same way. The coupling can't be added in our DFT code, since our PAW files with 4f electrons in the core are only scalar-relativistic.", "The remaining notes are on the crystal's structure and ground state.", "The ground state's band edges weren't searched for again with spin–orbit coupling, so its gap with that may be too wide."]}, "run_times": {"this_property": ["Our DFT code, HSE06 single point with band energies (4 atoms, 50 k-points, bands at 2 k-points): 20 s on 16 vCPUs (AMD EPYC)."]}}